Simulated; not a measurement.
{"material": "amorphous SiO₂/largely crystalline HfO₂ with an oxide layer of 75% W and 25% Na", "family": "dipole layers between amorphous silica and largely crystalline hafnia", "design": {"dopant": "W", "codopant": "Na", "share": 25}, "added_cations_1e14_per_cm2": {"Na": 1.81, "W": 5.44}, "method": "Learned potentials made this structure. NEP89 quenched the two films, and PET-MAD relaxed them, and then, with every mass set to 25 u, melted the middle of the stack at 5000 K, held it at 3200 K for 4.5 ps, cooled it to 1400 K in 9 ps and then to 100 K, and relaxed it. r²SCAN at 500 eV (PAW, Γ point, dipole correction) then relaxed it for up to 12 steps, towards 0.12 eV/Å. Atoms tagged 0 stayed where the potentials put them, and those tagged 2 moved as one body. The undoped stacks' and crystalline oxides' values were calculated beforehand in the DFT code, with the same PAW files. A threshold shift is the vacuum step of a blank, which is the same stack with a layer of HfO₂, less this stack's.", "check_against_measurements": "This method missed its check: for six elements, differences between mean shifts were 0.32 V off, where 0.25 was allowed and predicting no change gives 0.44. That supports a large change's direction, and not its size. The other quantities are unchecked. No measured shift was compared for Na. No measured shift was compared for W.", "limits": "There is no silicon channel, gate metal or fixed charge, and the layer was put at the interface by hand. The potentials have no explicit long-range electrostatics. PET-MAD's energies favour large dipoles more than r²SCAN's do, so it probably exaggerates differences between layers. The slab's free faces can set its gap. The melt's height is fixed by an assumed volume for each oxide, which the added thickness mostly repeats.", "note": "This is one small glass. Its step scatters from glass to glass by 0.6 to 1.2 V, depending on the layer, so only the mean of many is a prediction. A state's shares are as the DFT code divides it among the atoms, and another division would give other shares.", "zero_of_the_shifts": "The blank only adds HfO₂ to HfO₂, which should shift nothing, yet its vacuum step lies 0.26 ± 0.05 V from that of the stack with no layer, for an unknown cause. So the zero of these shifts is unsure by about that much, and those from the blank were mostly more negative than the measured ones.", "threshold_shift_of_all_cells_V": {"mean": -0.614, "standard_error": 0.08, "cells": 126, "mean_from_the_stack_with_no_layer": -0.355}, "r2SCAN": {"vacuum_step_hafnia_less_silica_eV": -2.51, "slab_gap_eV": 2.816, "highest_filled_state_shares": {"O": 0.96, "Si": 0.03, "Hf": 0.0, "Na": 0.0, "W": 0.01}, "lowest_empty_state_shares": {"O": 0.37, "Si": 0.01, "Hf": 0.04, "Na": 0.0, "W": 0.57}, "threshold_shift_V": 0.884, "largest_force_left_eV_per_angstrom": 0.402, "dopants": {"Na": {"effective_coordination_number": 3.56, "oxygen_bond_angstrom": 2.367, "share_of_its_oxygens_on_Si": 0.12, "share_of_its_oxygens_on_Hf": 0.5}, "W": {"effective_coordination_number": 4.37, "oxygen_bond_angstrom": 1.823, "share_of_its_oxygens_on_Si": 0.31, "share_of_its_oxygens_on_Hf": 0.38}}, "Si_O_Si_bridges": 44, "oxygens_on_one_Si": 8, "O_O_bonds": 0}, "structure_from_the_learned_potentials": {"cell_angstrom": [10.5, 10.5, 30.0], "elements": "O Si O O O O O O O O O O O Si Si Si O O Si Si O O O O Si Si O Si Si O Si O Si O O O O Si O Si Si O O O Si O O O O O Si O O O O O O O Si O Si O Si O O Si Si Si Si O O O O Hf O O O Hf O O O Hf O O Hf O O Hf Hf O O Hf O O O O Hf O O O O Hf Hf O Hf O Hf Hf O Hf O O O Hf O O Hf O O Hf O O O Hf Hf O Hf O O O O Hf Hf O O Hf O O O O O Hf O O O Na O W O O W O O O W W O O W O W O O O O Na O O O O O", "tags": "100110001110111100110010000011100110110001111101011010011110000111001100121121222111221122211111122121222221211212221121221121112212211221112221111111111111111111111111111", "positions_angstrom": [[7.62, 8.944, 12.112], [8.002, 7.991, 6.008], [7.133, 3.147, 7.379], [7.865, 6.59, 9.461], [1.033, 5.832, 10.401], [8.863, 3.274, 5.471], [6.727, 7.056, 5.621], [1.797, 2.548, 8.458], [9.74, 7.241, 11.961], [5.498, 3.022, 11.57], [3.377, 6.699, 11.045], [3.029, 1.208, 6.544], [10.198, 9.866, 12.059], [6.398, 10.02, 11.698], [9.809, 3.27, 11.718], [3.375, 9.727, 11.973], [7.755, 9.486, 5.346], [6.931, 1.698, 5.122], [4.714, 4.41, 11.272], [0.288, 0.228, 15.747], [6.109, 5.636, 7.754], [7.339, 0.576, 7.482], [10.318, 3.332, 10.18], [2.779, 5.827, 8.359], [5.842, 5.8, 6.167], [6.678, 1.872, 8.249], [9.803, 2.257, 7.927], [6.895, 0.259, 5.924], [4.77, 9.087, 9.442], [1.336, 1.343, 15.324], [0.366, 6.039, 11.897], [10.271, 7.116, 8.139], [10.006, 3.238, 6.608], [2.221, 0.395, 12.031], [3.367, 4.258, 10.354], [5.298, 10.439, 5.926], [5.806, 5.301, 10.425], [6.948, 2.362, 11.314], [10.113, 4.796, 7.054], [2.876, 5.554, 6.76], [8.895, 7.682, 8.797], [7.154, 2.097, 9.737], [8.196, 3.21, 11.844], [6.057, 9.86, 10.112], [9.188, 8.707, 11.542], [0.047, 1.956, 12.358], [8.03, 8.326, 7.592], [4.208, 4.982, 12.712], [1.516, 6.285, 6.175], [5.57, 9.63, 15.385], [0.651, 0.62, 11.633], [4.183, 9.732, 8.091], [7.06, 0.936, 12.052], [0.881, 2.665, 5.959], [4.234, 6.1, 6.036], [9.198, 8.786, 9.924], [0.475, 9.29, 14.987], [3.512, 9.277, 10.428], [2.612, 5.687, 9.994], [3.01, 3.944, 6.566], [10.464, 6.344, 6.715], [6.355, 4.455, 5.352], [4.367, 0.51, 7.129], [10.16, 4.672, 12.386], [0.512, 0.844, 10.012], [6.275, 6.283, 9.228], [2.219, 2.569, 6.878], [7.271, 3.165, 5.766], [0.366, 2.217, 9.157], [5.322, 7.597, 9.201], [9.401, 7.14, 5.709], [5.075, 1.674, 8.032], [7.634, 7.18, 21.16], [9.246, 10.037, 24.45], [2.234, 7.026, 19.353], [4.191, 4.649, 20.75], [5.745, 8.574, 23.057], [9.247, 5.71, 20.746], [2.246, 0.797, 22.87], [2.246, 3.322, 23.058], [7.496, 0.831, 24.826], [7.702, 8.277, 19.191], [5.711, 2.077, 19.343], [0.468, 7.14, 21.188], [7.495, 7.455, 23.347], [3.994, 6.082, 24.818], [0.908, 7.702, 17.333], [3.864, 3.111, 19.419], [2.246, 10.039, 24.452], [3.997, 8.889, 24.878], [9.244, 0.791, 22.867], [5.709, 0.644, 20.793], [7.595, 1.912, 21.153], [5.042, 7.336, 13.42], [5.794, 5.325, 15.855], [5.821, 7.432, 19.458], [7.559, 3.081, 19.418], [3.996, 0.831, 24.822], [2.246, 8.572, 23.059], [3.943, 1.892, 21.229], [5.746, 6.048, 22.865], [2.258, 5.701, 20.808], [3.995, 2.206, 23.351], [9.245, 3.317, 23.062], [5.746, 4.791, 24.447], [7.492, 3.641, 24.877], [3.994, 7.458, 23.348], [0.548, 3.144, 19.488], [7.494, 8.889, 24.873], [3.862, 8.272, 19.372], [4.258, 6.996, 17.55], [0.497, 3.638, 24.877], [7.433, 4.607, 20.854], [5.746, 10.04, 24.45], [9.247, 8.568, 23.059], [0.493, 6.079, 24.827], [9.291, 0.395, 20.814], [7.74, 2.062, 17.479], [9.249, 6.041, 22.866], [2.282, 0.427, 20.74], [2.24, 6.046, 22.868], [3.996, 3.641, 24.876], [0.434, 4.591, 21.02], [0.587, 8.336, 19.482], [0.495, 7.452, 23.352], [3.983, 7.148, 21.213], [5.811, 5.892, 20.797], [2.22, 9.522, 19.222], [0.496, 8.888, 24.878], [7.495, 6.082, 24.818], [2.258, 1.794, 19.283], [2.245, 4.79, 24.45], [7.494, 2.204, 23.352], [7.298, 9.908, 20.489], [4.162, 9.859, 20.771], [0.496, 2.203, 23.351], [5.745, 3.323, 23.056], [10.489, 6.562, 15.181], [4.78, 9.77, 18.152], [0.434, 1.864, 21.169], [5.748, 0.797, 22.87], [9.246, 4.789, 24.45], [0.493, 0.829, 24.822], [3.783, 1.305, 16.102], [9.158, 0.637, 15.667], [6.88, 8.077, 14.385], [0.874, 3.187, 17.334], [2.326, 2.754, 16.292], [0.191, 0.123, 17.378], [2.834, 9.167, 16.105], [8.758, 0.568, 17.517], [2.777, 6.843, 14.943], [7.539, 9.781, 17.573], [9.266, 4.241, 19.102], [5.787, 6.07, 17.39], [4.278, 10.106, 16.429], [2.372, 3.886, 15.041], [4.937, 10.021, 12.443], [3.456, 6.718, 13.037], [9.332, 7.021, 19.165], [1.25, 7.672, 15.586], [3.645, 3.39, 17.429], [9.325, 1.631, 19.185], [2.177, 4.314, 19.35], [7.288, 7.098, 17.361], [9.776, 5.642, 17.189], [0.511, 9.811, 21.029], [2.797, 8.537, 12.861], [1.548, 6.272, 12.916], [6.036, 4.745, 18.712], [9.377, 9.581, 19.155]]}, "structure_after_r2SCAN": {"cell_angstrom": [10.5, 10.5, 30.0], "elements": "O Si O O O O O O O O O O O Si Si Si O O Si Si O O O O Si Si O Si Si O Si O Si O O O O Si O Si Si O O O Si O O O O O Si O O O O O O O Si O Si O Si O O Si Si Si Si O O O O Hf O O O Hf O O O Hf O O Hf O O Hf Hf O O Hf O O O O Hf O O O O Hf Hf O Hf O Hf Hf O Hf O O O Hf O O Hf O O Hf O O O Hf Hf O Hf O O O O Hf Hf O O Hf O O O O O Hf O O O Na O W O O W O O O W W O O W O W O O O O Na O O O O O", "tags": "100110001110111100110010000011100110110001111101011010011110000111001100121121222111221122211111122121222221211212221121221121112212211221112221111111111111111111111111111", "positions_angstrom": [[7.69, 8.92, 12.078], [8.002, 7.991, 6.008], [7.133, 3.147, 7.379], [7.86, 6.611, 9.479], [1.061, 5.819, 10.442], [8.863, 3.274, 5.471], [6.727, 7.056, 5.621], [1.797, 2.548, 8.458], [9.842, 7.269, 12.039], [5.535, 2.949, 11.507], [3.41, 6.687, 10.936], [3.029, 1.208, 6.544], [10.247, 9.889, 12.075], [6.45, 10.004, 11.721], [9.846, 3.309, 11.728], [3.434, 9.775, 12.006], [7.755, 9.486, 5.346], [6.931, 1.698, 5.122], [4.763, 4.337, 11.201], [1.574, 0.256, 15.884], [6.109, 5.636, 7.754], [7.339, 0.576, 7.482], [10.34, 3.361, 10.186], [2.779, 5.827, 8.359], [5.842, 5.8, 6.167], [6.678, 1.872, 8.249], [9.803, 2.257, 7.927], [6.895, 0.259, 5.924], [4.784, 9.104, 9.455], [2.722, 1.257, 15.442], [0.477, 6.056, 11.968], [10.271, 7.116, 8.139], [10.006, 3.238, 6.608], [2.244, 0.408, 12.084], [3.374, 4.224, 10.34], [5.298, 10.439, 5.926], [5.828, 5.254, 10.372], [7.012, 2.327, 11.296], [10.113, 4.796, 7.054], [2.876, 5.554, 6.76], [8.895, 7.682, 8.797], [7.218, 2.064, 9.723], [8.227, 3.232, 11.833], [6.074, 9.862, 10.136], [9.264, 8.717, 11.545], [0.091, 1.996, 12.367], [8.03, 8.326, 7.592], [4.314, 4.944, 12.64], [1.516, 6.285, 6.175], [6.721, 9.088, 15.204], [0.684, 0.65, 11.649], [4.183, 9.732, 8.091], [7.153, 0.914, 12.052], [0.881, 2.665, 5.959], [4.234, 6.1, 6.036], [9.27, 8.762, 9.93], [1.57, 9.285, 15.215], [3.54, 9.319, 10.461], [2.607, 5.637, 9.963], [3.01, 3.944, 6.566], [10.464, 6.344, 6.715], [6.355, 4.455, 5.352], [4.367, 0.51, 7.129], [10.213, 4.701, 12.439], [0.529, 0.871, 10.034], [6.277, 6.293, 9.216], [2.219, 2.569, 6.878], [7.271, 3.165, 5.766], [0.365, 2.232, 9.159], [5.321, 7.603, 9.215], [9.401, 7.14, 5.709], [5.075, 1.674, 8.032], [9.231, 6.953, 21.389], [10.865, 9.742, 24.689], [3.841, 6.755, 19.528], [5.839, 4.404, 20.911], [7.365, 8.279, 23.296], [10.879, 5.442, 21.0], [3.865, 0.502, 23.109], [3.866, 3.027, 23.297], [9.116, 0.536, 25.065], [9.343, 8.078, 19.5], [7.326, 1.869, 19.605], [2.101, 6.859, 21.442], [9.114, 7.16, 23.585], [5.614, 5.786, 25.057], [2.28, 7.597, 17.577], [5.44, 2.811, 19.638], [3.866, 9.744, 24.69], [5.616, 8.594, 25.117], [10.863, 0.496, 23.106], [7.35, 0.426, 21.048], [9.187, 1.688, 21.436], [5.291, 7.386, 12.816], [7.558, 5.315, 16.023], [7.395, 7.278, 19.674], [9.122, 2.929, 19.735], [5.616, 0.536, 25.06], [3.866, 8.277, 23.298], [5.549, 1.624, 21.476], [7.366, 5.753, 23.104], [3.897, 5.456, 21.015], [5.615, 1.911, 23.59], [10.865, 3.022, 23.301], [7.365, 4.496, 24.686], [9.112, 3.346, 25.115], [5.614, 7.162, 23.587], [2.151, 2.896, 19.714], [9.114, 8.594, 25.112], [5.43, 8.048, 19.453], [5.878, 6.775, 17.702], [2.116, 3.343, 25.115], [9.016, 4.401, 21.146], [7.366, 9.745, 24.689], [10.867, 8.273, 23.297], [2.112, 5.784, 25.065], [10.914, 0.126, 21.04], [9.234, 2.208, 17.681], [10.869, 5.746, 23.104], [3.899, 0.14, 20.969], [3.86, 5.75, 23.107], [5.616, 3.346, 25.115], [2.074, 4.331, 21.253], [2.159, 8.063, 19.736], [2.115, 7.157, 23.591], [5.579, 6.898, 21.438], [7.387, 5.715, 21.008], [3.767, 9.269, 19.444], [2.116, 8.593, 25.117], [9.115, 5.787, 25.057], [3.843, 1.509, 19.532], [3.865, 4.494, 24.688], [9.114, 1.909, 23.591], [8.93, 9.679, 20.822], [5.83, 9.638, 20.817], [2.116, 1.908, 23.589], [7.365, 3.028, 23.295], [11.319, 6.665, 15.583], [6.093, 9.445, 18.018], [2.014, 1.599, 21.379], [7.368, 0.502, 23.108], [10.865, 4.494, 24.689], [2.113, 0.534, 25.061], [5.225, 1.016, 16.05], [10.468, 0.742, 15.819], [7.27, 7.274, 13.85], [2.482, 2.929, 17.588], [3.88, 2.505, 16.474], [1.511, 0.152, 17.526], [4.007, 8.964, 16.105], [10.136, 0.662, 17.667], [3.477, 6.689, 14.834], [8.968, 9.874, 18.0], [10.87, 4.001, 19.395], [7.48, 5.973, 17.599], [5.558, 9.753, 16.313], [3.99, 3.747, 15.342], [4.985, 10.114, 12.474], [3.669, 6.727, 12.839], [10.924, 6.732, 19.441], [2.23, 7.633, 15.798], [5.245, 2.978, 17.648], [10.773, 1.412, 19.412], [3.796, 4.035, 19.588], [8.941, 7.052, 17.653], [10.989, 5.428, 17.461], [2.138, 9.552, 21.31], [2.937, 8.526, 12.884], [1.723, 6.254, 12.94], [7.741, 4.641, 18.907], [11.004, 9.276, 19.46]]}, "run_times": ["melt and quench of 2 cells with the learned potential PET-MAD, 64 runs (171 atoms): 2,325 to 6,696 s each on 4 vCPUs (AMD EPYC, Intel Xeon).", "r²SCAN relaxation, 127 runs (171 atoms): 141 to 1,203 s each on 16 vCPUs (AMD EPYC, Intel Xeon).", "HSE06 single point, 4 runs (171 atoms): 728 to 1,085 s each on 16 vCPUs (AMD EPYC, Intel Xeon)."]}